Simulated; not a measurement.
{"molecule": "IO", "what": "The cross section and rate for the ionisation of iodine monoxide by electrons, with its polarisability, in the gas", "formula": "IO", "about": "Each species is calculated as one molecule in vacuum, in its lowest form found. Molecules are chosen to fill series, and some have never been made.", "series": ["The ions of MI, in the gas", "The ions of OX, in the gas"], "method": {"structure": "The lowest form found of the neutral, a doublet, from starts that the learned potential OrbMol-v2 proposed. It was relaxed in ωB97X-D3(BJ), in PySCF.", "cross_section": "The binary-encounter-Bethe (BEB) model of Kim and Rudd (Phys. Rev. A 50, 3954), a formula with no fitted constant, on the binding and kinetic energies of Hartree–Fock orbitals from PySCF 2.15.1. Those are in def2-TZVP. The level with the largest share (80%) of the orbital that ωB97X-D3(BJ)'s ion lacks is moved to ωB97M-V's vertical ionisation energy, as is any that lies above that, and the others keep Hartree–Fock's energies, which are often too deep. The rates depend strongly on those levels, so they're rougher than the peak. It's the total over all the ions that a collision gives, but leaves out excitation followed by autoionisation. Orbitals of like energies are listed together. Atoms beyond Ne have that basis uncontracted, and SBKJC core potentials, after Huo and Kim (Chem. Phys. Lett. 319, 576). Ionisation from those cores is left out.", "on_G₀W₀'s_levels": "The same sum, on ωB97X-D3(BJ)'s orbitals in that basis, with their binding energies from PySCF's G₀W₀ (density-fitted, by analytic continuation), and with no level moved. Each estimates a band of the photoelectron spectrum, without spin–orbit coupling, though beyond about 20 eV a real band often breaks up into satellites. Levels that DFT puts deeper than 40 eV only keep DFT's energies, and are marked so. A level's make-up is Löwdin's, in the free atoms' orbitals. Each spin has levels of its own, which only roughly stand for the ion's multiplets.", "dipole_and_polarisability": "ωB97M-V without its VV10 term, in PySCF, with all electrons in x2c-TZVPPall and diffuse functions. The polarisability is the electronic part alone, from the dipole in small static fields."}, "checks_against_measurements": ["On 13 measured peak cross sections of main-group molecules (etchants, CO2 and halides of Si, Ga, Ge and Sn), BEB on Hartree–Fock's levels is off by a mean of 1.54 Å² (20.6%), and it misses the limits that were set beforehand (20% in values, 50% in their differences, and 85% of those with the right sign). Its mean signed error is -9.8%, and its largest is 3.71 Å². Its differences between related molecules are 38% off, and 10 of the 11 that are clearly not zero have the right sign. On those 13, BEB on G₀W₀'s levels is off by 22.7%, and misses the limits too. On 7 more (alcohols, oxides of nitrogen and C2H2), which are too few to judge, the two are off by 12.5% and 20.6%, or 16.1% and 19.5% with a rough value for SiMe4.", "The rates, and the cross sections away from the peak, aren't checked.", "On 240 measured photoelectron bands up to 20 eV, of 50 small closed-shell molecules with no metal (matched in order), G₀W₀ is off by a mean of 0.24 eV (1.6%) and at most 1.0 eV, which passes the limit of 3% that was set beforehand. On 58 measured first bands of closed shells, many with heavy atoms, G₀W₀ is off by a mean of 0.15 eV (1.3%) and at most 0.5 eV, which passes the limit of 3% that was set beforehand. Radicals' aren't checked.", "On 16 measured polarisabilities (of hydrides, halides, three metallocenes and OsO4), ωB97M-V is off by a mean of 0.31 Å³ (3.6%), which passes the limit of 6% that was set beforehand, as do its trends. It had no case like this one, so this counts as unchecked."], "vertical_ionisation_energy_eV": {"ωB97M-V": 9.87, "PBE0-D3(BJ)": 9.8, "r²SCAN-D4": 9.64, "B2GP-PLYP-D3(BJ)": 9.6, "CCSD(T)": 9.7}, "Hartree–Fock_orbitals_[binding_eV,kinetic_eV,electrons]": [[10.2, 23.9, 1, "moved to the ionisation energy"], [10.4, 21.0, 1], [10.9, 18.4, 1], [11.4, 14.7, 1], [14.8, 42.8, 1], [15.6, 52.6, 1], [16.3, 47.7, 1], [16.6, 58.7, 1], [18.9, 64.5, 1], [23.8, 26.3, 1], [24.5, 23.0, 1], [34.1, 65.0, 1], [38.2, 76.4, 1], [561.7, 794.7, 2]], "BEB_cross_section_Å²": {"10 eV": 0.00969, "12 eV": 0.413, "15 eV": 1.28, "20 eV": 2.63, "30 eV": 4.41, "50 eV": 5.72, "70 eV": 5.92, "100 eV": 5.67, "200 eV": 4.41, "500 eV": 2.56, "1000 eV": 1.55}, "its_peak": {"eV": 68, "Å²": 5.92}, "BEB_rate_coefficient_for_Maxwellian_electrons_m³_per_s": {"kT = 2 eV": {"value": 2.1e-16, "with_the_methods'_highest_and_lowest_ionisation_energies": [2.1e-16, 2.2e-16]}, "kT = 3 eV": {"value": 1.6e-15, "with_the_methods'_highest_and_lowest_ionisation_energies": [1.6e-15, 1.7e-15]}, "kT = 5 eV": {"value": 9.7e-15, "with_the_methods'_highest_and_lowest_ionisation_energies": [9.7e-15, 9.9e-15]}, "kT = 10 eV": {"value": 4.6e-14, "with_the_methods'_highest_and_lowest_ionisation_energies": [4.6e-14, 4.7e-14]}}, "on_G₀W₀'s_levels": {"G₀W₀_levels_[binding_eV,kinetic_eV,electrons,make-up]": [[9.7, 35.6, 1, "62% I 5p, 37% O 2p"], [10.1, 33.2, 1, "68% I 5p, 31% O 2p"], [10.8, 28.7, 1, "78% I 5p, 22% O 2p"], [11.9, 23.9, 1, "69% I 5p, 30% O 2p"], [13.1, 41.0, 1, "62% O 2p, 37% I 5p"], [13.5, 45.3, 1, "68% O 2p, 31% I 5p"], [13.9, 45.8, 1, "57% O 2p, 30% I 5p"], [14.4, 50.0, 2, "70% O 2p, 24% I 5p"], [21.2, 28.4, 1, "73% I 5s"], [21.9, 25.6, 1, "77% I 5s"], [29.4, 63.4, 1, "71% O 2s"], [30.8, 69.4, 1, "77% O 2s"], [524.3, 794.0, 2, "100% O 1s", "DFT's"]], "BEB_cross_section_Å²": {"10 eV": 0.0169, "12 eV": 0.352, "15 eV": 1.19, "20 eV": 2.68, "30 eV": 4.62, "50 eV": 6.14, "70 eV": 6.41, "100 eV": 6.18, "200 eV": 4.86, "500 eV": 2.83, "1000 eV": 1.71}, "its_peak": {"eV": 70, "Å²": 6.41}, "BEB_rate_coefficient_for_Maxwellian_electrons_m³_per_s": {"kT = 2 eV": 1.9e-16, "kT = 3 eV": 1.5e-15, "kT = 5 eV": 9.7e-15, "kT = 10 eV": 4.8e-14}, "agreement": "Its first level, at 9.73 eV, is 1% below ωB97M-V's vertical ionisation energy without its spin–orbit shift. Its peak is 8% above that on Hartree–Fock's levels, and its rate at kT = 3 eV is 3% below theirs."}, "in_ωB97M-V": {"dipole_moment_D": 2.39, "mean_polarisability_Å³": 5.75}, "atoms_in_ωB97X-D3(BJ)_Å": "O 0.000 0.000 0.000; I 0.011 -1.695 0.775", "run_times": ["ωB97X-D3(BJ) relaxations of a neutral species, with its vibrations, and its single points in four functionals and with spin–orbit coupling, and its ions at that structure, its Hartree–Fock orbitals and its dipole in small fields, in PySCF (2 atoms): 122 s on 4 vCPUs (AMD EPYC).", "ωB97X-D3(BJ) single points of a neutral and its cation, with the neutral's Hartree–Fock orbitals and G0W0 levels, in PySCF (2 atoms): 14 s on 4 vCPUs (AMD EPYC)."]}